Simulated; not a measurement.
{"formula": "C6H16N2O6", "space_group": "P2_1", "property": "relaxed structure and formation energy", "method": {"name": "r²SCAN+rVV10", "program": "dft", "known_error": "On molecular and organic crystals with hydrogen in our tests, none with a Hubbard U, it put 14 formation energies 0.1 eV per atom below their measured enthalpies, and made volumes 5% too small, on average. Its competing phases and elements may have used any of our builds. Put on one zero, their energies agreed within 0.13 meV per atom in nine of ten, but about one magnetic run in fifty ended in another state."}, "notes": ["The hull is built from a list of measured and predicted phases of these elements, in the same method. Most of those were relaxed by a learned potential and then loosely by DFT, which in a few left the potential's cell as it was.", "The formation energy leaves out zero-point energy, which matters with so much hydrogen, and in our tests those of compounds rich in N–H bonds lay 0.06 to 0.19 eV per atom below their measured enthalpies.", "The cohesive energy is relative to free atoms, and not to free molecules.", "An organic compound can lie far above the hull and still keep, since its bonds change only over high barriers.", "The groups are judged by their atoms' distances, and leave out bonds to metals.", "A label such as C1 counts that element's sites, in the structure's order.", "The formation energy is relative to graphite, H₂ molecules, O₂ molecules and N₂ molecules.", "In a crystal of molecules, the gap in r²SCAN+rVV10 was typically 35 to 45% narrower than by G₀W₀ in our tests."], "structure": {"cell": {"a": 5.578, "b": 12.987, "c": 6.822, "beta": 103.89}, "sites": [["C", "2a", 0.111, 0, 0.2713], ["C", "2a", 0.112, 0.5512, 0.6834], ["C", "2a", 0.1039, 0.321, 0.2721], ["C", "2a", 0.2961, 0.7195, 0.2569], ["C", "2a", 0.2814, 0.2565, 0.1741], ["C", "2a", 0.3281, 0.8354, 0.2774], ["H", "2a", 0.0194, 0.8603, 0.3882], ["H", "2a", 0.0375, 0.3619, 0.865], ["H", "2a", 0.0646, 0.6318, 0.6456], ["H", "2a", 0.1395, 0.025, 0.1261], ["H", "2a", 0.1554, 0.5146, 0.5503], ["H", "2a", 0.1879, 0.6976, 0.1075], ["H", "2a", 0.2085, 0.6893, 0.3715], ["H", "2a", 0.2746, 0.019, 0.389], ["H", "2a", 0.29, 0.9333, 0.7764], ["H", "2a", 0.4068, 0.8664, 0.1582], ["H", "2a", 0.348, 0.1972, 0.5751], ["H", "2a", 0.3754, 0.2017, 0.8264], ["H", "2a", 0.4489, 0.8548, 0.4238], ["H", "2a", 0.4342, 0.5981, 0.8258], ["H", "2a", 0.441, 0.4616, 0.1114], ["H", "2a", 0.4594, 0.0929, 0.7211], ["O", "2a", 0.0277, 0.8873, 0.8352], ["O", "2a", 0.1067, 0.2984, 0.4522], ["O", "2a", 0.2651, 0.2726, 0.9892], ["O", "2a", 0.318, 0.5456, 0.8529], ["O", "2a", 0.4196, 0.1927, 0.2831], ["O", "2a", 0.4475, 0.9609, 0.7552], ["N", "2a", 0.0882, 0.8863, 0.2659], ["N", "2a", 0.4555, 0.1732, 0.7132]], "relaxed_in": "r²SCAN+rVV10", "before_relaxation": {"source": "a measured one from the Crystallography Open Database", "space_group": "P2_1", "cell": {"a": 5.731, "b": 13.136, "c": 6.737, "beta": 102.52}, "sites": [["C", "2a", 0.0977, 0, 0.265], ["C", "2a", 0.1138, 0.5501, 0.6821], ["C", "2a", 0.1213, 0.3186, 0.2871], ["C", "2a", 0.2783, 0.7246, 0.2455], ["C", "2a", 0.2891, 0.2555, 0.1829], ["C", "2a", 0.3065, 0.8381, 0.2682], ["H", "2a", 0.0052, 0.8656, 0.352], ["H", "2a", 0.0235, 0.3712, 0.8678], ["H", "2a", 0.0764, 0.6208, 0.6467], ["H", "2a", 0.1192, 0.0262, 0.1356], ["H", "2a", 0.152, 0.5167, 0.5648], ["H", "2a", 0.1873, 0.7079, 0.1105], ["H", "2a", 0.1938, 0.6982, 0.3445], ["H", "2a", 0.2393, 0.0171, 0.3672], ["H", "2a", 0.298, 0.9411, 0.777], ["H", "2a", 0.3829, 0.8643, 0.1635], ["H", "2a", 0.3992, 0.1949, 0.5975], ["H", "2a", 0.4048, 0.2042, 0.8134], ["H", "2a", 0.4085, 0.8538, 0.3993], ["H", "2a", 0.4124, 0.587, 0.8285], ["H", "2a", 0.472, 0.4601, 0.136], ["H", "2a", 0.4931, 0.1122, 0.7351], ["O", "2a", 0.0084, 0.8816, 0.8185], ["O", "2a", 0.1307, 0.2995, 0.4686], ["O", "2a", 0.2737, 0.2716, 0.9993], ["O", "2a", 0.3118, 0.5454, 0.8457], ["O", "2a", 0.4216, 0.1928, 0.2876], ["O", "2a", 0.4248, 0.9671, 0.7552], ["N", "2a", 0.0731, 0.888, 0.2516], ["N", "2a", 0.4808, 0.1795, 0.7219]]}}, "values": {"formation_energy_eV_per_atom": -0.604, "energy_above_hull_meV_per_atom": 116, "cohesive_energy_eV_per_atom": 4.28, "band_gap_eV": 4.18, "gap_is_direct": false, "least_direct_gap_eV": 4.2, "density_g_per_cm3": 1.47, "volume_Å3_per_atom": 8.0, "magnetic_order": "none", "covalent_groups_of_non_metals_per_formula_unit": {"C4H14N2O": 1, "C2O4": 1, "H2O": 1}, "dimensions_of_bonding": 0, "is_polar": true, "nearest_neighbours_Å": {"H–O": 0.97, "H–N": 1.04, "C–H": 1.09, "C–O": 1.25}, "neighbours": {"C1, C4 and C6": "2 H at 1.09 Å (109 to 110° apart), 1 N at 1.48 Å and 1 C at 1.51 to 1.52 Å (N–C–C 108 to 112°)", "C2": "2 H at 1.09 and 1.10 Å (108° apart), 1 O at 1.42 Å and 1 C at 1.51 Å (O–C–C 111°)", "C3 and C5": "2 O at 1.25 to 1.26 Å (126 to 127° apart) and 1 C at 1.56 Å", "H1, H12 and H16": "1 N at 1.04 to 1.05 Å, facing 1 O at 1.64 to 1.73 Å (N–H···O 167 to 174°)", "H2 and H11": "1 N at 1.04 Å, facing 1 O at 1.78 to 1.92 Å (N–H···O 143 to 150°)", "H3, H4, H5, H6, H7, H8, H10 and H13": "1 C at 1.09 to 1.10 Å", "H9 and H14": "1 O at 0.99 Å, facing 1 O at 1.71 to 1.74 Å (O–H···O 165 to 175°)", "H15": "1 O at 0.97 Å, facing 1 O at 2.05 Å (O–H···O 145°)", "O1, O2, O3 and O5": "1 C at 1.25 to 1.26 Å", "O4": "1 H at 0.99 Å and 1 C at 1.42 Å", "O6": "2 H at 0.97 and 0.99 Å (105° apart)", "N1": "2 H at 1.04 and 1.05 Å (106° apart) and 2 C at 1.48 Å (C–N–C 112°)", "N2": "3 H (2 at 1.04 and 1 at 1.05 Å) and 1 C at 1.48 Å"}, "lowest_mixture_of_other_formulas": [{"formula": "H2O", "space_group": "R-3", "share_of_atoms": 0.3, "formation_energy_eV_per_atom": -1.067, "structure_is_from": "the Materials Project"}, {"formula": "(NH4)2CO3·H2O", "space_group": "Pnma", "share_of_atoms": 0.283, "formation_energy_eV_per_atom": -0.855, "structure_is_from": "OQMD"}, {"formula": "NH3·H2O", "space_group": "Pbca", "share_of_atoms": 0.233, "formation_energy_eV_per_atom": -0.675}, {"formula": "C", "share_of_atoms": 0.183}], "energy_above_that_mixture_meV_per_atom": 116}, "measured": ["Measured at an unlisted temperature: a = 5.731 Å, b = 13.136 Å, c = 6.737 Å and β = 102.52° (Jin, Acta Crystallographica E, 2012; COD 2233476). The relaxed volume is 3.1% smaller. In the measured cell, the relaxed fractional coordinates put every atom but H within 0.17 Å of its measured place, and every H within 0.32 Å. A measured place of H is often rough, above all where it was found with X-rays, which hardly see H and put it too near the atom that it is bonded to.", "Measured: volume 8.25 Å³/atom (293 K, diffraction)."], "notes_on_the_results": {"notes": ["DFT reaches this structure both by itself and after a learned potential has taken the relaxation's first steps. No distortion of lower symmetry was looked for, except any that an order of spins or orbitals brings, so the crystal may be unstable against one.", "The strongest bonds, judged by their lengths, form separate C₄H₁₄ON₂, C₂O₄ and H₂O groups, and the shortest contact between those is H–O at 1.64 Å. Between atoms other than H it is O–N at 2.68 Å.", "Another structure of this formula, a measured one (COD 2200025) in space group C2/c, made of separate C₂H₈ON and C₂O₄ groups, lies 4 meV per atom below the crystal, which counts as a tie, and its volume is about 9% smaller.", "The relaxed crystal is itself among the listed phases, and the Materials Project or the COD lists a sample in its space group.", "No moments survive from a start with parallel spins.", "The band gap is indirect, from Γ to the zone-boundary point k = (0.5, 0, 0). The least direct gap lies at the zone-boundary point k = (0.5, 0, 0). Here k is in the reciprocal axes of the conventional cell."]}, "run_times": {"relaxation_and_ground_state": ["The learned potential PET-MAD, first guess at the structure, which DFT may not use (60 atoms): 41 s on 4 vCPUs (AMD EPYC).", "r²SCAN+rVV10 single point, 2 runs (60 atoms, 24 k-points, spin-polarised): 16 to 33 s each on 16 vCPUs.", "r²SCAN+rVV10 relaxation, 4 runs (60 atoms): from 14 s (12 k-points, 7 steps) to 29 s (24 k-points, 11 steps) on 16 vCPUs (AMD EPYC), summing to 83 s.", "r²SCAN+rVV10 single point with band energies, 2 runs (60 atoms, 24 k-points): 14 s (bands at 21 k-points) and 1.8 min (bands at 81 k-points) on 16 vCPUs.", "Together these used 70 vCPU-minutes."]}}